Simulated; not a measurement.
{"formula": "Mn2CrVSe6", "space_group": "R3", "property": "phonon spectrum", "method": {"name": "harmonic phonons by finite displacements in r²SCAN", "program": "The DFT code for the forces and phonopy 4.13 for the dynamical matrices, with our own scripts for the force constants, their interpolation and the sums", "known_error": "In our tests on crystals that r²SCAN makes magnetic metals, the highest optical frequency at Γ, without any longitudinal shift, was typically 4% from the measured one and at worst 19% (12 crystals), but it gave a stable ferromagnet (hcp Co) a large imaginary mode in two programs. Those tests had phonopy's usual interpolation, and not this one, which hasn't been tested against measurement. It's least sure for the softest sound waves, which it can make too stiff or too soft, and so for the displacements, above all in layers, chains or molecules."}, "notes": ["The force constants are from frozen waves at 4 distinct wavevectors, on a superlattice that is at least 12 Å across.", "The electrons are smeared by 0.15 eV, which weakens any anomaly that comes from the Fermi surface.", "The sums over the modes are given whether or not the crystal survives to each temperature, and leave out anharmonicity, thermal expansion, the electrons' part and the spins' part.", "The k-points can move a metal's low modes far: in our tests a denser mesh raised one by half in one metal, and made a large imaginary one real in another.", "An instability that the Fermi surface causes between the calculated wavevectors could be missed, as could a weak one to a uniform strain.", "The Debye temperature is that of a Debye spectrum with the same mean frequency, and can lie far from the usual one, which rests on the sound waves.", "Wavevectors q are in the reciprocal axes of the conventional cell.", "The remaining notes are on the crystal's structure and ground state.", "Without a U, r²SCAN can turn an insulating sulfide or selenide with moments into a metal, as r²SCAN did GaV₄S₈ in our tests, though most such metals had no gap in HSE06 either.", "r²SCAN can give a metal moments that are too large, or that the real one lacks, and can choose the wrong order."], "caution": "The crystal's structure or ground state is in some doubt; see the notes after the results.", "structure": {"cell": {"a": 6.445, "c": 17.142}, "sites": [["Mn", "3a", 0, 0, 0], ["Mn", "3a", 0, 0, 0.5001], ["Cr", "3a", 0, 0, 0.1885], ["V", "3a", 0, 0, 0.6902], ["Se", "9b", -0.002, 0.686, 0.5947], ["Se", "9b", 0.0223, 0.353, 0.7618]], "relaxed_in": "r²SCAN", "starting_structure": "a calculated one from the Alexandria database"}, "values": {"has_imaginary_modes": false, "highest_frequency_cm-1": 244, "optical_frequencies_at_gamma_cm-1": [89, 89, 98, 112, 112, 116, 121, 132, 132, 145, 145, 157, 157, 157, 179, 185, 199, 199, 203, 213, 213, 217, 223, 223, 237, 237, 240], "frequencies_at_zone_boundary_cm-1": {"q = (0, 1/2, 1)": [58, 74, 82, 89, 90, 91, 99, 104, 106, 117, 122, 129, 136, 137, 151, 158, 164, 176, 185, 192, 206, 209, 211, 213, 219, 225, 227, 236, 241, 244], "q = (1/2, 0, 1/2)": [65, 66, 76, 77, 92, 94, 107, 109, 120, 121, 128, 129, 145, 147, 151, 153, 157, 161, 191, 197, 200, 206, 208, 209, 218, 226, 231, 235, 239, 243], "q = (0, 0, 3/2)": [70, 70, 74, 74, 94, 97, 114, 114, 115, 119, 120, 120, 151, 151, 154, 154, 155, 160, 185, 198, 206, 206, 210, 210, 219, 219, 228, 236, 236, 239]}, "dispersion_cm-1": {"(ζ, 0, 0)": {"ζ = 0": [0, 0, 0, 89, 89, 98, 112, 112, 116, 121, 132, 132, 145, 145, 157, 157, 157, 179, 185, 199, 199, 203, 213, 213, 217, 223, 223, 237, 237, 240], "ζ = 3/4*": [56, 59, 82, 87, 94, 96, 105, 108, 115, 123, 124, 127, 139, 144, 149, 155, 161, 173, 184, 198, 203, 206, 211, 214, 219, 224, 227, 235, 238, 241], "ζ = 3/2": [58, 74, 82, 89, 90, 91, 99, 104, 106, 117, 122, 129, 136, 137, 151, 158, 164, 176, 185, 192, 206, 209, 211, 213, 219, 225, 227, 236, 241, 244]}, "(ζ, ζ, 0)": {"ζ = 0": [0, 0, 0, 89, 89, 98, 112, 112, 116, 121, 132, 132, 145, 145, 157, 157, 157, 179, 185, 199, 199, 203, 213, 213, 217, 223, 223, 237, 237, 240], "ζ = 1/3*": [66, 73, 78, 84, 87, 95, 95, 103, 116, 125, 128, 134, 135, 141, 148, 159, 166, 170, 184, 193, 203, 207, 209, 213, 219, 223, 229, 236, 241, 244], "ζ = 1/2": [58, 74, 82, 89, 90, 91, 99, 104, 106, 117, 122, 129, 136, 137, 151, 158, 164, 176, 185, 192, 206, 209, 211, 213, 219, 225, 227, 236, 241, 244]}, "(0, 0, ζ)": {"ζ = 0": [0, 0, 0, 89, 89, 98, 112, 112, 116, 121, 132, 132, 145, 145, 157, 157, 157, 179, 185, 199, 199, 203, 213, 213, 217, 223, 223, 237, 237, 240], "ζ = 3/4*": [37, 38, 63, 93, 95, 97, 104, 106, 106, 129, 129, 136, 145, 145, 148, 159, 159, 176, 182, 201, 201, 201, 212, 213, 221, 221, 222, 236, 236, 240], "ζ = 3/2": [70, 70, 74, 74, 94, 97, 114, 114, 115, 119, 120, 120, 151, 151, 154, 154, 155, 160, 185, 198, 206, 206, 210, 210, 219, 219, 228, 236, 236, 239]}}, "density_of_states": {"bin_width_cm-1": 20, "percent_of_modes": [0, 1, 2, 6, 11, 11, 12, 11, 6, 7, 16, 14, 4]}, "mean_frequency_cm-1": 156, "mean_frequency_by_element_cm-1": {"Mn": 173, "Cr": 200, "V": 181, "Se": 139}, "debye_temperature_of_the_mean_frequency_K": 300, "widest_gap_cm-1": 0, "zero_point_energy_meV_per_atom": 29.1, "vibrational_free_energy_meV_per_atom": {"50 K": 29, "100 K": 25, "200 K": 5, "298 K": -26, "600 K": -164, "1000 K": -406}, "vibrational_entropy_J_per_K_mol_atoms": {"50 K": 3.4, "100 K": 11.7, "200 K": 25.4, "298 K": 34.6, "600 K": 51.6, "1000 K": 64.2}, "isochoric_heat_capacity_J_per_K_mol_atoms": {"50 K": 7.5, "100 K": 16.5, "200 K": 22.2, "298 K": 23.7, "600 K": 24.6, "1000 K": 24.8}, "isochoric_specific_heat_at_298_K_J_per_g_K": 0.345, "mean_on_site_force_constant_N_per_m": {"Mn": 106, "Cr": 133, "V": 106, "Se": 102}, "rms_displacement_along_one_axis_at_298_K_Å": {"Mn": 0.092, "Cr": 0.085, "V": 0.09, "Se": 0.092}, "rms_displacement_along_one_axis_at_0_K_Å": {"Mn": 0.046, "Cr": 0.044, "V": 0.046, "Se": 0.043}, "rms_displacement_by_axis_at_298_K_Å": {"Mn": {"c": 0.092, "perpendicular to c": 0.092}, "Cr": {"c": 0.087, "perpendicular to c": 0.083}, "V": {"c": 0.096, "perpendicular to c": 0.087}, "Se": {"c": 0.097, "perpendicular to c": 0.089}}}, "ground_state": {"method": "r²SCAN", "program": "dft", "energy_above_hull_meV_per_atom": 49, "magnetic_order": "ferromagnetic"}, "notes_on_the_results": {"notes": ["For the interpolation, each force constant is shared among its pair's periodic images, with weights that fall as the seventh power of their distance, and the shares are then adjusted to meet Born and Huang's conditions of rotational invariance and zero stress. That leaves the modes at the superlattice's own wavevectors as they were calculated.", "The zone's boundary is listed only where a wave doubles the cell. The softest mode there has 72% of its kinetic energy on Se and 13% on Mn. Se moves furthest.", "The spectrum has no gap wider than 6 cm⁻¹.", "The forces are those of its calculated ferromagnetic order at 0 K.", "The dispersion's lines are in the reciprocal axes of the conventional cell, and run from Γ up to the wave that doubles the primitive cell. A point with * is interpolated, which is least sure for the lowest branches, and can make a real mode imaginary, or an imaginary one real.", "The remaining notes are on the crystal's structure and ground state.", "The Mn and V ions lie on a symmetry axis and, by a rough count from the net moment, may have their d level partly filled, and no run started from a Jahn–Teller distortion that alternates from ion to ion. So r²SCAN could have missed a gap that needs such a distortion, or an order of the orbitals or charges."]}, "run_times": {"this_property": ["r²SCAN single point, 93 runs (spin-polarised): from 38 s (10 atoms, 288 k-points) to 5.1 min (20 atoms, 144 k-points) on 16 vCPUs, summing to 4.0 h.", "phonopy, phonon spectrum and thermal properties from given force constants (10 atoms): 4 s on 4 vCPUs (Intel Xeon).", "phonopy, phonon spectrum and thermal properties from given force constants (10 atoms): 3 s on 1 vCPU (Intel Xeon).", "phonopy, phonon density of states from given force constants (10 atoms): 1 s on 1 vCPU (Intel Xeon).", "phonopy, phonon dispersion from given force constants (10 atoms): 1 s on 1 vCPU (Intel Xeon).", "Together these used 63 vCPU-hours."]}}